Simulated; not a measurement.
{"formula": "Y2AlF9", "space_group": "P-3m1", "property": "dielectric response", "method": {"name": "r²SCAN perturbation theory, at 0 K", "program": "dft", "known_error": "In our tests against measurements, in r²SCAN, electronic permittivities of main-group and closed-shell compounds were typically 4% too high (65 crystals), and static ones under 20 were 4% off (85, mostly measured at room temperature)."}, "notes": ["The indices and the reflectance, at normal incidence, hold well below the gap and above the vibrations, and the polarisability is by Clausius and Mossotti's relation. A single permittivity is a mean over directions, and the single index and the reflectance follow from the mean electronic permittivity. The principal indices are listed lowest first, and the birefringence is their spread.", "Tensors have x along a and y in the plane of a and b, and a Born tensor is that of the atom at its site's listed position, with a row for each direction of the field. An element's sites are numbered in the structure's order.", "The listed frequencies are harmonic, at Γ and transverse, with each degenerate set given once. Stability away from Γ wasn't calculated.", "The remaining notes are on the crystal's structure and ground state.", "The gap of a halide in r²SCAN is typically 25 to 35% too narrow, by our tests."], "caution": "Some of these results are doubtful; see the notes after them.", "values": {"static_permittivity": 5.93, "electronic_permittivity": 1.9, "ionic_permittivity": 4.03, "refractive_index": 1.38, "principal_refractive_indices": [1.376, 1.376, 1.38], "birefringence": 0.005, "reflectance_below_the_gap": 0.025, "electronic_polarisability_Å3_per_formula_unit": 11.3, "static_permittivity_tensor": [[6.15, 0, 0], [0, 6.15, 0], [0, 0, 5.48]], "electronic_permittivity_tensor": [[1.89, 0, 0], [0, 1.89, 0], [0, 0, 1.91]], "born_charges_e": [{"site": "Y", "mean": 3.61, "tensor": [[3.59, 0, 0], [0, 3.59, 0], [0, 0, 3.66]]}, {"site": "Al", "mean": 3.18, "tensor": [[3.17, 0, 0], [0, 3.17, 0], [0, 0, 3.2]]}, {"site": "F1", "mean": -1.21, "tensor": [[-0.66, 0, 0], [0, -1.71, -0.88], [0, -0.74, -1.27]]}, {"site": "F2", "mean": -1.13, "tensor": [[-1.34, 0.36, -0.48], [0.36, -0.92, 0.28], [-0.53, 0.31, -1.12]]}], "infrared_active_frequencies_cm-1": [65, 163, 181, 193, 206, 207, 421, 427, 458, 516, 578, 659], "permittivity_that_each_adds": [0.65, 0.14, 0.79, 1.24, 0.13, 0.06, 0.04, 0.01, 0.33, 0.32, 0.31, 0.02], "other_optical_frequencies_cm-1": [26, 53, 58, 188, 224, 253, 291, 301, 455, 639], "highest_polar_longitudinal_frequency_cm-1": 694}, "structure": {"cell": {"a": 5.77, "c": 7.152}, "sites": [["Y", "2d", "1/3", "2/3", 0.309], ["Al", "1a", 0, 0, 0], ["F", "3f", 0.5, 0, 0.5], ["F", "6i", 0.1487, 0.8513, 0.1445]], "relaxed_in": "r²SCAN", "starting_structure": "a calculated one, made by putting other elements into a structure from the Materials Project or the Crystallography Open Database and relaxing it with the learned potential PET-OMat"}, "ground_state": {"method": "r²SCAN", "program": "dft", "energy_above_hull_meV_per_atom": 73, "magnetic_order": "none"}, "notes_on_the_results": {"notes": ["Of the 4.03 that the ions add to the mean permittivity, 1.24 comes from the vibration at 193 cm⁻¹ (kinetic energy 63% F and 36% Y), 0.79 from that at 181 cm⁻¹ (58% F and 40% Y) and 0.65 from that at 65 cm⁻¹ (98% F). The polar vibrations' mean frequency, weighted by what each adds and taken over inverse squares, is 134 cm⁻¹.", "The lowest optical vibration's kinetic energy is 100% F, and the highest one's 72% F and 27% Al.", "The lowest vibration at Γ, at 26 cm⁻¹, is too near zero to tell whether the crystal would distort.", "The structure's symmetry forbids piezoelectricity.", "The remaining notes are on the crystal's structure and ground state.", "The crystal's relaxation began in space group P321 with 12 atoms in the primitive cell, and ended within 0.03 Å of the higher symmetry of space group P-3m1."]}, "run_times": {"this_property": ["r²SCAN DFPT Γ-point phonons, permittivity and Born charges with their ground state (12 atoms, 4×4×4 k-mesh, further k-points of its own for the field's response): 21 s on 16 vCPUs (AMD EPYC)."]}}